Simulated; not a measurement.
{"formula": "LaWN3", "space_group": "Pmc2_1", "property": "refractive index and optical absorption", "method": {"name": "r²SCAN by independent particles, moved to HSE06's gap, without excitons, local fields, phonons or spin–orbit coupling", "program": "dft", "known_error": "In our tests on 54 crystals with direct gaps over 1.2 eV, it missed the refractive index measured below the gap by 3% on average, while Abbe numbers were about a quarter too high, and absorption near the edge was often only half the measured."}, "notes": ["If p, d or f levels of W form a band edge, spin–orbit coupling mixes them, which can brighten a weak or forbidden transition, though not one that parity forbids, and can shrink the spread between polarisations. r²SCAN misplaces the f levels of La, so the transitions from or to them are unreliable.", "The onsets share the error of HSE06's gap. In our tests on 150 semiconductors to which it gave 1 to 4 eV, HSE06 missed the measured gap by 0.3 eV on average, and was up to about 1 eV too narrow in ionic ones.", "Coordinates of k are in the reciprocal axes of the conventional cell."], "caution": "Some of these results are doubtful; see the notes after them.", "structure": {"cell": {"a": 3.955, "b": 5.683, "c": 5.81}, "sites": [["La", "2a", 0, 0.2394, 0], ["W", "2b", 0.5, 0.2581, 0.4957], ["N", "2a", 0, 0.252, 0.4343], ["N", "2b", 0.5, 0.0357, 0.728], ["N", "2b", 0.5, 0.4647, 0.1617]], "relaxed_in": "r²SCAN", "starting_structure": "a calculated one from the Alexandria database"}, "values": {"refractive_index_at_long_wavelengths": 3.21, "electronic_permittivity": 10.3, "refractive_index_at_589_nm": 3.68, "refractive_index_at_589_nm_by_polarisation": {"along a": 4.06, "along b": 3.64, "along c": 3.31}, "birefringence_at_long_wavelengths": 0.382, "birefringence_at_589_nm": 0.747, "abbe_number": null, "onset_of_direct_absorption_at_1_per_μm_eV": 1.98, "onset_above_band_gap_eV": 0.84, "onset_of_direct_absorption_at_10_per_μm_eV": 2.61, "direct_absorption_at_589_nm_per_μm": 1.6, "efficiency_of_an_ideal_solar_cell_0.5_μm_thick_by_direct_absorption_percent": 10.5}, "ground_state": {"method": "r²SCAN", "program": "dft", "energy_above_hull_meV_per_atom": 12, "magnetic_order": "none"}, "notes_on_the_results": {"notes": ["Every transition is moved up by 0.59 eV, which makes the least direct gap 1.94 eV, as in HSE06. The band gap in HSE06 is 1.14 eV, and without phonons nothing is absorbed between the two.", "The transition across r²SCAN's least direct gap, at a point near k = (0, 0.09, 0), is weak: its Kane energy 2|p|²/m is 0.71 eV, as a mean over polarisations (2.1 along a, 0.00 along b and 0.00 along c). The first transition at that point whose mean Kane energy is 1 eV or more lies 1.50 eV higher.", "Some polarisation reaches 1 per μm at 1.94 eV, and at 2.51 eV all of them do, a spread of 0.57 eV. By axis, it is first reached at 1.94 eV along a, 2.47 eV along b and 2.51 eV along c.", "Up to 9 eV, the mean ε₂, smoothed by 0.1 eV, has a peak of 16 at 4.4 eV.", "Light of 589 nm lies above the direct gap, so the index there is the real part of a complex one, which we haven't tested and which can change fast with the wavelength. The mean index rises by 0.6497 from 656 to 486 nm, for an Abbe number of 4.1, which doesn't count, since the crystal absorbs at or near those wavelengths.", "Sunlight (AM1.5G) offers 42.9 mA/cm² above the band gap of 1.14 eV, of which a film 500 nm thick on a mirror, with no reflection at its front, absorbs 14.0 by direct transitions. With only the radiative loss of a perfect absorber with that gap, a film's efficiency would be 10.5%. With so indirect a gap a real film also absorbs with a phonon's help, as silicon does, and could be far more efficient.", "The remaining notes are on the crystal's structure and ground state.", "The crystal lies 12 meV per atom above another structure of this formula, one from the Materials Project in space group R3c.", "At its size, the gap in r²SCAN is typically 20 to 40% too narrow, by our tests, and can be under half the real one."]}, "run_times": {"this_property": ["HSE06 single point with band energies (10 atoms, 175 k-points, bands at 5 k-points): 24 s on 16 vCPUs (AMD EPYC).", "HSE06 single point (10 atoms, 175 k-points): 25 s on 16 vCPUs (Intel Xeon).", "r²SCAN single point with independent-particle optics (10 atoms, 250 k-points, 104 bands, k·p interpolation between the k-points): 71 s on 4 vCPUs (Intel Xeon).", "r²SCAN single point with independent-particle optics (10 atoms, 250 k-points, 1 k-point for the optics, 48 empty bands): 34 s on 4 vCPUs (Intel Xeon).", "Together these used 20 vCPU-minutes."]}}